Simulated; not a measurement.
{"formula": "Cu(C3H4O3N)2·2H2O", "space_group": "P-1", "property": "magnetic ground state among collinear orders", "method": {"name": "r²SCAN+rVV10", "program": "dft", "known_error": "On insulators without a U in our tests, it told rightly whether a magnet has a net moment or is an antiferromagnet in 124 of 135, missed measured ordered moments by 0.4 μB on average, and gave an order to 9 of 22 that really have none. Its competing phases and elements may have used any of our builds. Put on one zero, their energies agreed within 0.13 meV per atom in nine of ten, but about one magnetic run in fifty ended in another state."}, "notes": ["The moments are spins alone, and a site's is that within a sphere whose radius is about 0.4 of its atom's shortest bond.", "A label such as O1 counts that element's sites, in the structure's order.", "Another structure of this formula may hold other molecules, as an isomer does, and then isn't a form of the same compound.", "r²SCAN binds monovalent Cu in oxides too weakly against divalent Cu and the metal, by about 0.1 eV for each Cu atom in our test against measurement. So it makes Cu₂O unstable against CuO and Cu, though the real one is stable.", "Without a U, the gap in r²SCAN+rVV10 of a compound with moments on an open d shell can be several times too narrow."], "caution": "Some of these results are doubtful; see the notes after them.", "structure": {"cell": {"a": 4.744, "b": 6.314, "c": 8.708, "alpha": 86.96, "beta": 89.33, "gamma": 72.67}, "sites": [["N", "2i", 0.1855, 0.9449, 0.7872], ["H", "2i", -0.0036, 0.7797, 0.483], ["H", "2i", 0.2661, 0.5476, 0.559], ["H", "2i", 0.3483, 0.6058, 0.163], ["H", "2i", 0.3612, 0.7969, 0.5117], ["H", "2i", 0.4327, 0.1394, 0.7779], ["H", "2i", 0.4266, 0.3127, 0.955], ["Cu", "1a", 0, 0, 0], ["C", "2i", 0.0898, 0.3054, 0.1926], ["C", "2i", 0.1068, 0.7983, 0.7153], ["C", "2i", 0.191, 0.7285, 0.5579], ["O", "2i", 0.1503, 0.2405, 0.0552], ["O", "2i", 0.1815, 0.4459, 0.2517], ["O", "2i", 0.3596, 0.0457, 0.7061], ["O", "2i", 0.4157, 0.7324, 0.1211]], "relaxed_in": "r²SCAN+rVV10", "starting_structure": "a measured one from the Crystallography Open Database"}, "values": {"magnetic_order": "ferromagnetic", "kind_of_order_is_decided_in_this_method": false, "net_moment_μB_per_formula_unit": 1.0, "magnetisation_T": 0.047, "site_moments_μB": {"N": 0.05, "Cu": 0.68, "O1": 0.05}, "list_of_orders": [{"order": "spins opposed in all of the Cu–Cu pairs at 4.74 Å, all at 6.31 Å and none at 8.71 Å", "energy_meV_per_magnetic_atom": -0.3}, {"order": "spins opposed in all of the Cu–Cu pairs at 4.74 Å, none at 6.31 Å and none at 8.71 Å", "energy_meV_per_magnetic_atom": -0.2}, {"order": "spins opposed in none of the Cu–Cu pairs at 4.74 Å, none at 6.31 Å and all at 8.71 Å", "energy_meV_per_magnetic_atom": -0.2}, {"order": "spins opposed in all of the Cu–Cu pairs at 4.74 Å, none at 6.31 Å and all at 8.71 Å", "energy_meV_per_magnetic_atom": -0.2}, {"order": "parallel spins", "energy_meV_per_magnetic_atom": 0}]}, "ground_state": {"method": "r²SCAN+rVV10", "program": "dft", "energy_above_hull_meV_per_atom": 250}, "notes_on_the_results": {"notes": ["By their coarse meshes of k-points, the list's energies can be several meV off.", "The lowest orders that were compared lie within 1 meV per magnetic atom of each other, so in this method the crystal would order only below about 10 K, if at all, unless other pairs of spins couple more strongly.", "Its volume ends 6% smaller than in the measured structure from which it began. The calculation leaves out thermal and zero-point expansion.", "Another structure of this formula, a measured one (COD 7203404) in space group Fdd2, lies 168 meV per atom below the crystal.", "The magnetic order is undecided, since the lowest states are too close to rank with confidence. One of them has opposed spins and no net moment, and the values are for another.", "No state is clearly lower than this one, of those found from nine collinear starts. The list's distances and energies, per Cu, are from rougher runs with fewer k-points, on the structure relaxed from parallel spins. With the full k-points, and relaxed only where that promised a gain, the best other state lies 0.2 meV per Cu lower. That is so slight that parallel spins are shown by convention. The gap depends on the order: in r²SCAN+rVV10 and on the same k-points, another state, with opposed spins and no net moment, has a gap that is 0.08 eV wider. The list leaves out further states, from −0.1 up."]}}